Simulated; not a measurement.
{"material": "amorphous Si₅₂H₂₈N₂₀ at 2.289 g/cm³", "family": "covalent amorphous films", "design": {"base": "Si", "second": "N", "second_percent": 20, "third": "H", "third_percent": 28, "fourth": null, "fourth_percent": 0, "packing": 96}, "nominal_atomic_percent": {"H": 28.0, "N": 20.0, "Si": 52.0}, "method": "One cell of this glass, which learned potentials quenched from the melt and DFT then relaxed. One cell's values scatter about the glass's. Springs hindered gas molecules from forming while it was hot, and where there is Si they also hinder any O from bonding to C or H. The density is an input. So fast a quench leaves far more dangling bonds than a real film has, and the composition may really crystallise or unmix. VASP then calculated the cells in r²SCAN+rVV10 at one k-point, without spin. A cell counts as relaxed if no force is over 0.15 eV/Å. A learned potential proposes how the ions follow a strain or a field, and directions in which it slides are pinned. That can leave one cell's modulus a fifth too high. The moduli are Voigt's averages, an upper bound. Neighbours are counted within 0.4 Å of the sum of their covalent radii but not across four-membered rings, and their means are over the atoms other than hydrogen. The mean bond length averages each kind of bond's median, and leaves out bonds to hydrogen. The formation energy is from the elements' crystals and molecules, whose runs had their own cutoff and k-meshes, with no correction. The electrons' responses are plain r²SCAN's. The spectrum is of independent electrons on a finer mesh, with the empty bands raised by HSE06's shift. The index is at 633 nm, from ε∞ in a finite field, with that spectrum's dispersion. A defect's absorption can pull a cell's index below √ε∞.", "check_against_measurements": {"summary": "Against measurements on deposited films, at their measured densities, this method's mean error, and its root-mean-square error in a change, were: Young's modulus 15% high and 31% (9 cases, and 4 with no value); index 31% high and 76% (10 cases, and 7 with no value); dielectric constant κ 4% low and 23% (13 cases, and 1 with no value). Over amorphous materials of all sorts, they were 1% high and 2% for 50 bond lengths, and 1% high and 13% for 53 coordination numbers. The index did no better than predicting no change. No formation energy or thermal conductivity was compared.", "properties": {"Young's modulus": {"bar": "missed, with an error in a change of 31%, against a bar of 22% and 143% for predicting no change", "least_change_taken_as_resolved": "37%"}, "dielectric constant κ": {"bar": "missed, with an error in a change of 23%, against a bar of 15% and 40% for predicting no change", "least_change_taken_as_resolved": "27%"}, "mean bond length": {"bar": "missed, with an error in a change of 2.7% among films, against a bar of 2% and 22% for predicting no change", "least_change_taken_as_resolved": "4%"}, "mean coordination number": {"bar": "missed, with an error in a change of 13% (15% among films), against a bar of 10% and 69% for predicting no change", "least_change_taken_as_resolved": "17%"}}, "failed": {"refractive index": "an error in a change of 76%, against a bar of 3.5% and 18% for predicting no change"}}, "atoms_in_the_cell": {"H": 35, "N": 25, "Si": 65}, "density_g_per_cm3": 2.289, "youngs_modulus_gpa": 106.556, "mean_coordination": 3.7, "mean_bond_length_angstrom": 2.041, "formation_energy_ev_per_atom": -0.261, "pressure_gpa": 3.141, "bulk_modulus_gpa": 67.841, "shear_modulus_gpa": 43.028, "failures": [], "structure_from_the_learned_potential": {"cubic_cell_side_angstrom": 11.706, "positions_angstrom": {"H": [[11.689, 3.464, 9.938], [3.509, 4.975, 6.962], [4.656, 3.332, 6.128], [7.636, 2.022, 10.863], [5.493, 1.415, 4.928], [8.201, 2.098, 7.861], [8.667, 6.366, 4.711], [9.319, 0.393, 4.483], [0.239, 0.593, 1.268], [0.501, 7.273, 9.106], [3.478, 4.931, 2.326], [7.681, 7.954, 4.775], [9.687, 3.027, 3.753], [3.231, 8.109, 8.372], [9.649, 2.703, 9.59], [4.945, 11.282, 6.944], [3.158, 8.53, 6.492], [6.347, 1.536, 7.178], [10.527, 0.569, 10.51], [6.29, 2.674, 3.238], [5.037, 4.753, 9.049], [0.43, 2.427, 0.858], [5.837, 8.833, 8.57], [4.154, 4.684, 11.224], [11.346, 4.39, 3.463], [7.935, 1.99, 5.59], [5.28, 6.701, 7.542], [4.907, 7.028, 9.775], [1.972, 10.015, 5.466], [6.456, 4.549, 6.623], [1.653, 0.46, 3.993], [9.727, 8.188, 5.009], [8.794, 8.753, 2.839], [10.116, 0.929, 2.323], [7.678, 11.159, 8.351]], "N": [[3.141, 1.189, 6.003], [11.186, 4.869, 5.846], [0.322, 9.192, 7.41], [8.593, 9.304, 6.854], [10.274, 11.315, 8.09], [9.885, 8.859, 9.249], [4.325, 1.361, 8.695], [1.276, 3.789, 7.71], [1.925, 4.923, 4.454], [3.754, 2.968, 3.765], [1.441, 6.483, 6.858], [2.821, 0.176, 10.649], [9.141, 4.565, 7.815], [0.729, 2.568, 5.091], [0.813, 1.188, 8.87], [8.439, 5.801, 5.524], [10.683, 2.335, 7.192], [2.503, 3.014, 10.108], [7.799, 7.034, 8.376], [2.547, 10.926, 7.954], [10.349, 7.025, 7.261], [0.571, 10.363, 9.866], [2.687, 5.738, 9.308], [0.378, 7.203, 4.41], [0.534, 0.11, 6.304]], "Si": [[3.615, 1.697, 10.274], [2.979, 8.552, 11.503], [7.591, 9.068, 2.011], [9.136, 8.047, 7.931], [0.904, 9.611, 11.382], [3.163, 11.407, 2.261], [9.387, 2.918, 8.156], [4.433, 10.112, 3.85], [7.184, 11.332, 2.203], [4.976, 6.566, 4.565], [0.28, 7.476, 7.661], [0.118, 3.405, 6.46], [8.996, 4.001, 2.866], [8.98, 0.89, 1.371], [7.194, 8.34, 11.555], [3.495, 2.081, 2.235], [3.48, 8.347, 5.056], [2.8, 4.631, 10.633], [2.27, 5.223, 7.719], [9.784, 5.549, 6.571], [9.255, 9.217, 10.863], [3.528, 4.749, 3.8], [3.744, 10.805, 0.032], [6.76, 4.083, 3.346], [8.139, 5.405, 8.974], [4.298, 2.225, 5.22], [6.012, 1.813, 8.594], [1.481, 5.254, 0.69], [0.833, 5.894, 5.353], [3.463, 7.289, 9.577], [10.545, 7.794, 3.864], [6.287, 4.044, 9.408], [11.106, 9.92, 8.708], [1.631, 8.052, 3.522], [5.912, 11.598, 0.245], [11.375, 0.822, 7.598], [6.441, 3.695, 0.021], [8.745, 10.976, 7.326], [0.887, 3.656, 3.753], [6.797, 5.244, 5.361], [11.044, 6.011, 0.445], [11.557, 9.331, 2.523], [6.319, 7.739, 7.682], [3.755, 0.328, 7.398], [1.732, 11.51, 9.386], [10.956, 8.311, 0.478], [4.824, 7.277, 1.017], [5.592, 8.239, 2.926], [4.98, 2.006, 0.429], [0.968, 11.052, 1.551], [8.049, 6.428, 0.831], [7.309, 0.677, 10.234], [1.536, 1.084, 5.311], [1.504, 3.109, 1.622], [1.387, 10.368, 6.753], [7.224, 8.913, 5.788], [9.758, 6.12, 2.398], [8.62, 3.16, 0.73], [6.558, 10.878, 4.487], [6.095, 5.391, 1.501], [8.198, 0.543, 5.45], [9.34, 11.564, 11.033], [9.244, 5.036, 11.073], [2.616, 7.047, 1.621], [1.086, 2.853, 9.167]]}}, "structure_relaxed_by_dft": {"cubic_cell_side_angstrom": 11.706, "positions_angstrom": {"H": [[11.664, 3.463, 9.947], [3.516, 4.945, 6.93], [4.674, 3.327, 6.108], [7.647, 2.049, 10.783], [5.5, 1.373, 4.948], [8.188, 2.08, 7.803], [8.633, 6.423, 4.74], [9.272, 0.237, 4.449], [0.207, 0.747, 1.648], [0.511, 7.278, 9.124], [3.524, 4.949, 2.307], [7.652, 7.981, 4.764], [9.807, 2.98, 3.704], [3.237, 8.138, 8.333], [9.611, 2.689, 9.554], [4.945, 11.272, 6.927], [3.13, 8.533, 6.505], [6.36, 1.585, 7.154], [10.524, 0.49, 10.542], [6.372, 2.604, 3.315], [5.046, 4.796, 9.061], [0.445, 2.51, 0.804], [5.889, 8.864, 8.634], [4.184, 4.672, 11.21], [11.375, 4.421, 3.473], [8.011, 2.007, 5.527], [5.273, 6.731, 7.596], [4.815, 7.106, 9.879], [1.958, 9.988, 5.43], [6.506, 4.514, 6.706], [1.637, 0.451, 3.957], [9.76, 8.167, 5.055], [8.858, 8.808, 2.87], [10.07, 0.799, 2.327], [7.647, 11.147, 8.331]], "N": [[3.135, 1.191, 5.981], [11.194, 4.881, 5.826], [0.298, 9.194, 7.403], [8.594, 9.298, 6.848], [10.249, 11.329, 8.048], [9.851, 8.865, 9.255], [4.318, 1.363, 8.67], [1.26, 3.801, 7.707], [1.955, 4.91, 4.447], [3.792, 2.961, 3.732], [1.445, 6.483, 6.855], [2.795, 0.185, 10.622], [9.151, 4.557, 7.789], [0.747, 2.579, 5.076], [0.805, 1.207, 8.827], [8.428, 5.836, 5.544], [10.674, 2.339, 7.147], [2.503, 3.029, 10.088], [7.8, 7.019, 8.371], [2.521, 10.927, 7.928], [10.358, 7.018, 7.275], [0.512, 10.413, 9.83], [2.701, 5.749, 9.287], [0.425, 7.184, 4.365], [0.528, 0.109, 6.278]], "Si": [[3.603, 1.699, 10.248], [2.731, 8.644, 11.428], [7.605, 9.099, 2.112], [9.134, 8.038, 7.928], [0.732, 9.768, 11.406], [3.153, 11.391, 2.225], [9.372, 2.902, 8.113], [4.374, 10.104, 3.877], [7.123, 11.344, 2.213], [4.985, 6.524, 4.615], [0.286, 7.473, 7.673], [0.118, 3.415, 6.447], [9.07, 3.985, 2.887], [8.939, 0.867, 1.371], [7.218, 8.204, 0.016], [3.485, 2.074, 2.203], [3.482, 8.318, 5.079], [2.826, 4.644, 10.619], [2.286, 5.218, 7.7], [9.792, 5.555, 6.558], [9.181, 9.212, 10.857], [3.546, 4.738, 3.78], [3.72, 10.779, 11.697], [6.847, 4.008, 3.43], [8.16, 5.388, 8.972], [4.307, 2.214, 5.202], [6.004, 1.827, 8.574], [1.535, 5.316, 0.668], [0.857, 5.892, 5.34], [3.381, 7.341, 9.57], [10.576, 7.804, 3.891], [6.281, 4.053, 9.424], [11.062, 9.936, 8.688], [1.688, 8.027, 3.473], [5.885, 11.571, 0.214], [11.362, 0.831, 7.559], [6.472, 3.639, 0.031], [8.718, 10.976, 7.305], [0.896, 3.665, 3.74], [6.808, 5.208, 5.429], [11.079, 6.031, 0.429], [11.584, 9.331, 2.541], [6.318, 7.768, 7.713], [3.747, 0.318, 7.38], [1.71, 11.523, 9.354], [10.879, 8.33, 0.506], [5.019, 7.19, 1.06], [5.607, 8.223, 2.997], [4.97, 1.984, 0.411], [0.896, 11.154, 1.626], [8.108, 6.277, 0.872], [7.291, 0.694, 10.211], [1.533, 1.08, 5.28], [1.516, 3.16, 1.602], [1.37, 10.354, 6.722], [7.208, 8.923, 5.798], [9.821, 6.118, 2.42], [8.651, 3.154, 0.74], [6.469, 10.938, 4.506], [6.155, 5.263, 1.572], [8.179, 0.537, 5.424], [9.283, 11.548, 11.03], [9.313, 4.992, 11.051], [2.728, 7.147, 1.496], [1.065, 2.866, 9.162]]}}, "run_times": ["melt and quenches on learned NEPs in LAMMPS, and an anneal on PET-MAD-S 1.6, 6 runs (125 atoms): 6,301 to 6,660 s each on 4 vCPUs (AMD EPYC).", "r²SCAN+rVV10 relaxation in VASP, 6 runs (125 atoms): 555 to 1,931 s each on 16 vCPUs (AMD EPYC).", "r²SCAN response to a field in VASP, 3 runs (125 atoms): 1,398 to 2,364 s each on 16 vCPUs (AMD EPYC).", "r²SCAN+rVV10 force constants in VASP, 3 runs (125 atoms): 870 to 1,096 s each on 16 vCPUs (AMD EPYC).", "r²SCAN+rVV10 elastic constants in VASP, 6 runs (125 atoms): 868 to 1,870 s each on 16 vCPUs (AMD EPYC, Intel Xeon).", "HSE06 levels in VASP, 4 runs (125 atoms): 96 to 152 s each on 16 vCPUs (AMD EPYC, Intel Xeon).", "r²SCAN optical spectrum in VASP, 4 runs (125 atoms): 371 to 489 s each on 16 vCPUs (AMD EPYC, Intel Xeon).", "r²SCAN response to a field in VASP, with no result: 135 s on 16 vCPUs (AMD EPYC)."]}